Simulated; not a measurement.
{"material": "amorphous Ti₀.₆Ga₀.₄O₁.₈ on 4H-SiC", "family": "amorphous insulators on GaN and silicon carbide", "design": {"channel": "4H-SiC", "host": "Ti", "guest": "Ga", "share": 0.4, "nitrogen": 0}, "what": "one periodic stack of amorphous Ti₀.₆Ga₀.₄O₁.₈ and 4H-SiC(0001), with two interfaces", "formula": "Ga14Ti21C120H24O75Si120", "method": "Quenched from the melt with the learned potential PET-MAD, and partly relaxed in r²SCAN with the channel's inner planes held. The barriers use this stack's line-up, HSE06 edges for the channel, and dielectric-dependent PBE0 edges for the vibrating glass. The channel is two mirrored halves, whose backs are capped with hydrogen and face each other across a gap.", "check_against_measurements": {"summary": "Barriers for holes were compared with 18 photoemission values from three groups, mostly of simple oxides on GaN. A change of insulator within one group's values was 0.63 eV off, against 1.03 eV for predicting no change, but among the metal oxides alone it was hardly better than predicting no change. Barriers for electrons failed the same check (1.6 eV off, no better than no change), and oxynitrides, the interface's own dipole and the other properties are unchecked.", "properties": {"barrier for holes": {"bar": "missed, with an error in a change of 0.63 eV, where 0.5 was allowed and predicting no change gives 1.03", "least_change_taken_as_resolved": "0.65 eV"}}, "failed": {"barrier for electrons": "an error in a change of 1.63 eV, against a bar of 0.50 and 1.60 for predicting no change"}}, "known_limit": "Against 12 measured cases on GaN and SiC, ten of this method's conduction edges were within about 0.8 eV, as often high as low. MgO's was about 3 eV too low, and that of an oxide of Al and Ti 1.5 eV too high. So a change in the barrier for electrons between insulators was no better than predicting none.", "caveats": ["By our own rule, a cell is partly crystallised if its cations' strongest Bragg peak is over half a perfect crystal's. Glassy ones have 0.15 to 0.4 of it, and some lie between.", "The hybrid's gaps of these glasses can miss those of real films by about 2 eV either way. Silica's is 9.9 eV against a measured 8.9 (Afanas'ev and Stesmans, 2000), and MgO's barriers on GaN are 2.3 eV for holes and 0.1 for electrons, against a measured 1.2 and 2.8 (Supardan and colleagues, 2019)."], "quench_ps": 13.8, "partly_crystallised": false, "strongest_bragg_peak_of_the_cations": 0.336, "barriers_ev": {"electrons": -0.117, "holes": 2.136}, "r2scan_gap_at_one_k_point_ev": 1.769, "largest_force_left_ev_angstrom": 0.061, "structure_from_learned_potential": {"lattice_angstrom": [[9.228, 5.328, 0.0], [-9.228, 5.328, 0.0], [0.0, 0.0, 42.894]], "sites_fractional": [["Si", 0.9972, 0.5058, 0.6387], ["Si", 0.1634, 0.8398, 0.6391], ["Si", 0.9974, 0.0054, 0.6392], ["Si", 0.1581, 0.333, 0.6399], ["Si", 0.3305, 0.6703, 0.6393], ["Si", 0.3292, 0.1705, 0.6382], ["Si", 0.4931, 0.4994, 0.6394], ["Si", 0.6641, 0.8435, 0.6415], ["Si", 0.4971, 0.0058, 0.638], ["Si", 0.6623, 0.3386, 0.6385], ["Si", 0.8313, 0.6744, 0.6388], ["Si", 0.8258, 0.1737, 0.6397], ["C", 0.1645, 0.6722, 0.6247], ["C", 0.3302, 0.0038, 0.624], ["C", 0.1628, 0.1695, 0.624], ["C", 0.3272, 0.5009, 0.6251], ["C", 0.4982, 0.838, 0.6246], ["C", 0.4963, 0.3362, 0.6237], ["C", 0.6615, 0.672, 0.6263], ["C", 0.8307, 0.0064, 0.6257], ["C", 0.6623, 0.1719, 0.6235], ["C", 0.8299, 0.5055, 0.6246], ["C", 0.9978, 0.8392, 0.6239], ["C", 0.9945, 0.3371, 0.6246], ["Si", 0.1664, 0.6677, 0.5805], ["Si", 0.3327, 0.0004, 0.5801], ["Si", 0.1659, 0.167, 0.5803], ["Si", 0.3321, 0.4998, 0.5808], ["Si", 0.5001, 0.834, 0.5805], ["Si", 0.4993, 0.3336, 0.5801], ["Si", 0.6655, 0.668, 0.5811], ["Si", 0.8326, 0.001, 0.5809], ["Si", 0.6661, 0.1675, 0.58], ["Si", 0.8327, 0.5009, 0.5804], ["Si", 0.9999, 0.8345, 0.5802], ["Si", 0.999, 0.3337, 0.5805], ["C", 0.1667, 0.5, 0.5656], ["C", 0.3333, 0.8333, 0.5656], ["C", 0.1667, 1.0, 0.5656], ["C", 0.3333, 0.3333, 0.5656], ["C", 0.5, 0.6667, 0.5656], ["C", 0.5, 0.1667, 0.5656], ["C", 0.6667, 0.5, 0.5656], ["C", 0.8333, 0.8333, 0.5656], ["C", 0.6667, 1.0, 0.5656], ["C", 0.8333, 0.3333, 0.5656], ["C", 0.0, 0.6667, 0.5656], ["C", 0.0, 0.1667, 0.5656], ["Si", 0.1667, 0.5, 0.5215], ["Si", 0.3333, 0.8333, 0.5215], ["Si", 0.1667, 1.0, 0.5215], ["Si", 0.3333, 0.3333, 0.5215], ["Si", 0.5, 0.6667, 0.5215], ["Si", 0.5, 0.1667, 0.5215], ["Si", 0.6667, 0.5, 0.5215], ["Si", 0.8333, 0.8333, 0.5215], ["Si", 0.6667, 1.0, 0.5215], ["Si", 0.8333, 0.3333, 0.5215], ["Si", 0.0, 0.6667, 0.5215], ["Si", 0.0, 0.1667, 0.5215], ["C", 0.1667, 0.6667, 0.5068], ["C", 0.3333, 0.0, 0.5068], ["C", 0.1667, 0.1667, 0.5068], ["C", 0.3333, 0.5, 0.5068], ["C", 0.5, 0.8333, 0.5068], ["C", 0.5, 0.3333, 0.5068], ["C", 0.6667, 0.6667, 0.5068], ["C", 0.8333, 0.0, 0.5068], ["C", 0.6667, 0.1667, 0.5068], ["C", 0.8333, 0.5, 0.5068], ["C", 0.0, 0.8333, 0.5068], ["C", 0.0, 0.3333, 0.5068], ["Si", 0.1667, 0.6667, 0.4628], ["Si", 0.3333, 0.0, 0.4628], ["Si", 0.1667, 0.1667, 0.4628], ["Si", 0.3333, 0.5, 0.4628], ["Si", 0.5, 0.8333, 0.4628], ["Si", 0.5, 0.3333, 0.4628], ["Si", 0.6667, 0.6667, 0.4628], ["Si", 0.8333, 0.0, 0.4628], ["Si", 0.6667, 0.1667, 0.4628], ["Si", 0.8333, 0.5, 0.4628], ["Si", 0.0, 0.8333, 0.4628], ["Si", 0.0, 0.3333, 0.4628], ["C", 1.0, 0.5, 0.4482], ["C", 0.1667, 0.8333, 0.4482], ["C", 0.0, 0.0, 0.4482], ["C", 0.1667, 0.3333, 0.4482], ["C", 0.3333, 0.6667, 0.4482], ["C", 0.3333, 0.1667, 0.4482], ["C", 0.5, 0.5, 0.4482], ["C", 0.6667, 0.8333, 0.4482], ["C", 0.5, 1.0, 0.4482], ["C", 0.6667, 0.3333, 0.4482], ["C", 0.8333, 0.6667, 0.4482], ["C", 0.8333, 0.1667, 0.4482], ["Si", 1.0, 0.5, 0.4041], ["Si", 0.1667, 0.8333, 0.4041], ["Si", 0.0, 0.0, 0.4041], ["Si", 0.1667, 0.3333, 0.4041], ["Si", 0.3333, 0.6667, 0.4041], ["Si", 0.3333, 0.1667, 0.4041], ["Si", 0.5, 0.5, 0.4041], ["Si", 0.6667, 0.8333, 0.4041], ["Si", 0.5, 1.0, 0.4041], ["Si", 0.6667, 0.3333, 0.4041], ["Si", 0.8333, 0.6667, 0.4041], ["Si", 0.8333, 0.1667, 0.4041], ["C", 0.1667, 0.6667, 0.3894], ["C", 0.3333, 0.0, 0.3894], ["C", 0.1667, 0.1667, 0.3894], ["C", 0.3333, 0.5, 0.3894], ["C", 0.5, 0.8333, 0.3894], ["C", 0.5, 0.3333, 0.3894], ["C", 0.6667, 0.6667, 0.3894], ["C", 0.8333, 0.0, 0.3894], ["C", 0.6667, 0.1667, 0.3894], ["C", 0.8333, 0.5, 0.3894], ["C", 0.0, 0.8333, 0.3894], ["C", 0.0, 0.3333, 0.3894], ["H", 0.1667, 0.6667, 0.3644], ["H", 0.3333, 0.0, 0.3644], ["H", 0.1667, 0.1667, 0.3644], ["H", 0.3333, 0.5, 0.3644], ["H", 0.5, 0.8333, 0.3644], ["H", 0.5, 0.3333, 0.3644], ["H", 0.6667, 0.6667, 0.3644], ["H", 0.8333, 0.0, 0.3644], ["H", 0.6667, 0.1667, 0.3644], ["H", 0.8333, 0.5, 0.3644], ["H", 0.0, 0.8333, 0.3644], ["H", 0.0, 0.3333, 0.3644], ["Si", 0.9988, 0.4991, 0.9999], ["Si", 0.1729, 0.8384, 0.9975], ["Si", 0.0006, 0.9997, 0.0008], ["Si", 0.1653, 0.3339, 0.9995], ["Si", 0.3404, 0.6708, 0.9973], ["Si", 0.3394, 0.1705, 0.9993], ["Si", 0.5027, 0.4998, 0.9991], ["Si", 0.6703, 0.834, 0.9998], ["Si", 0.5049, 0.0045, 0.0005], ["Si", 0.6696, 0.3351, 0.0002], ["Si", 0.8349, 0.6652, 0.9997], ["Si", 0.8334, 0.167, 0.0007], ["C", 0.1704, 0.6688, 0.0122], ["C", 0.3367, 0.0028, 0.0143], ["C", 0.1698, 0.1677, 0.0137], ["C", 0.3345, 0.5014, 0.0131], ["C", 0.5041, 0.8361, 0.014], ["C", 0.5027, 0.3343, 0.0148], ["C", 0.6689, 0.6675, 0.0144], ["C", 0.8348, 0.0007, 0.0151], ["C", 0.6696, 0.1694, 0.0151], ["C", 0.8341, 0.5009, 0.0152], ["C", 0.003, 0.8334, 0.0135], ["C", 0.0001, 0.3335, 0.0149], ["Si", 0.1677, 0.6673, 0.0575], ["Si", 0.3336, 0.0004, 0.0584], ["Si", 0.1675, 0.1669, 0.0583], ["Si", 0.3334, 0.5005, 0.0578], ["Si", 0.5005, 0.8335, 0.0583], ["Si", 0.5004, 0.3334, 0.0586], ["Si", 0.667, 0.6667, 0.0584], ["Si", 0.8333, 0.9999, 0.0589], ["Si", 0.6671, 0.1673, 0.0589], ["Si", 0.8332, 0.5002, 0.0588], ["Si", 0.0007, 0.8331, 0.0582], ["Si", 0.0, 0.3335, 0.0587], ["C", 0.1667, 0.5, 0.0732], ["C", 0.3333, 0.8333, 0.0732], ["C", 0.1667, 1.0, 0.0732], ["C", 0.3333, 0.3333, 0.0732], ["C", 0.5, 0.6667, 0.0732], ["C", 0.5, 0.1667, 0.0732], ["C", 0.6667, 0.5, 0.0732], ["C", 0.8333, 0.8333, 0.0732], ["C", 0.6667, 1.0, 0.0732], ["C", 0.8333, 0.3333, 0.0732], ["C", 0.0, 0.6667, 0.0732], ["C", 0.0, 0.1667, 0.0732], ["Si", 0.1667, 0.5, 0.1174], ["Si", 0.3333, 0.8333, 0.1174], ["Si", 0.1667, 1.0, 0.1174], ["Si", 0.3333, 0.3333, 0.1174], ["Si", 0.5, 0.6667, 0.1174], ["Si", 0.5, 0.1667, 0.1174], ["Si", 0.6667, 0.5, 0.1174], ["Si", 0.8333, 0.8333, 0.1174], ["Si", 0.6667, 1.0, 0.1174], ["Si", 0.8333, 0.3333, 0.1174], ["Si", 0.0, 0.6667, 0.1174], ["Si", 0.0, 0.1667, 0.1174], ["C", 0.1667, 0.6667, 0.1321], ["C", 0.3333, 0.0, 0.1321], ["C", 0.1667, 0.1667, 0.1321], ["C", 0.3333, 0.5, 0.1321], ["C", 0.5, 0.8333, 0.1321], ["C", 0.5, 0.3333, 0.1321], ["C", 0.6667, 0.6667, 0.1321], ["C", 0.8333, 0.0, 0.1321], ["C", 0.6667, 0.1667, 0.1321], ["C", 0.8333, 0.5, 0.1321], ["C", 0.0, 0.8333, 0.1321], ["C", 0.0, 0.3333, 0.1321], ["Si", 0.1667, 0.6667, 0.1761], ["Si", 0.3333, 0.0, 0.1761], ["Si", 0.1667, 0.1667, 0.1761], ["Si", 0.3333, 0.5, 0.1761], ["Si", 0.5, 0.8333, 0.1761], ["Si", 0.5, 0.3333, 0.1761], ["Si", 0.6667, 0.6667, 0.1761], ["Si", 0.8333, 0.0, 0.1761], ["Si", 0.6667, 0.1667, 0.1761], ["Si", 0.8333, 0.5, 0.1761], ["Si", 0.0, 0.8333, 0.1761], ["Si", 0.0, 0.3333, 0.1761], ["C", 1.0, 0.5, 0.1906], ["C", 0.1667, 0.8333, 0.1906], ["C", 0.0, 0.0, 0.1906], ["C", 0.1667, 0.3333, 0.1906], ["C", 0.3333, 0.6667, 0.1906], ["C", 0.3333, 0.1667, 0.1906], ["C", 0.5, 0.5, 0.1906], ["C", 0.6667, 0.8333, 0.1906], ["C", 0.5, 1.0, 0.1906], ["C", 0.6667, 0.3333, 0.1906], ["C", 0.8333, 0.6667, 0.1906], ["C", 0.8333, 0.1667, 0.1906], ["Si", 1.0, 0.5, 0.2348], ["Si", 0.1667, 0.8333, 0.2348], ["Si", 0.0, 0.0, 0.2348], ["Si", 0.1667, 0.3333, 0.2348], ["Si", 0.3333, 0.6667, 0.2348], ["Si", 0.3333, 0.1667, 0.2348], ["Si", 0.5, 0.5, 0.2348], ["Si", 0.6667, 0.8333, 0.2348], ["Si", 0.5, 1.0, 0.2348], ["Si", 0.6667, 0.3333, 0.2348], ["Si", 0.8333, 0.6667, 0.2348], ["Si", 0.8333, 0.1667, 0.2348], ["C", 0.1667, 0.6667, 0.2495], ["C", 0.3333, 0.0, 0.2495], ["C", 0.1667, 0.1667, 0.2495], ["C", 0.3333, 0.5, 0.2495], ["C", 0.5, 0.8333, 0.2495], ["C", 0.5, 0.3333, 0.2495], ["C", 0.6667, 0.6667, 0.2495], ["C", 0.8333, 0.0, 0.2495], ["C", 0.6667, 0.1667, 0.2495], ["C", 0.8333, 0.5, 0.2495], ["C", 0.0, 0.8333, 0.2495], ["C", 0.0, 0.3333, 0.2495], ["H", 0.1667, 0.6667, 0.2744], ["H", 0.3333, 0.0, 0.2744], ["H", 0.1667, 0.1667, 0.2744], ["H", 0.3333, 0.5, 0.2744], ["H", 0.5, 0.8333, 0.2744], ["H", 0.5, 0.3333, 0.2744], ["H", 0.6667, 0.6667, 0.2744], ["H", 0.8333, 0.0, 0.2744], ["H", 0.6667, 0.1667, 0.2744], ["H", 0.8333, 0.5, 0.2744], ["H", 0.0, 0.8333, 0.2744], ["H", 0.0, 0.3333, 0.2744], ["Ti", 0.1898, 0.5854, 0.7805], ["Ti", 0.8812, 0.5739, 0.8279], ["O", 0.831, 0.342, 0.7317], ["O", 0.5193, 0.1492, 0.9118], ["O", 0.6765, 0.8301, 0.9611], ["O", 0.0408, 0.7328, 0.8523], ["O", 0.7348, 0.6286, 0.8488], ["O", 0.1355, 0.3138, 0.6771], ["O", 0.985, 0.9983, 0.9621], ["O", 0.4844, 0.1888, 0.7209], ["O", 0.2092, 0.9576, 0.8157], ["Ga", 0.3487, 0.0149, 0.9388], ["O", 0.6305, 0.8418, 0.8447], ["Ti", 0.9715, 0.8235, 0.7063], ["O", 0.5796, 0.9402, 0.9118], ["O", 0.3576, 0.8918, 0.7257], ["Ga", 0.5283, 0.6329, 0.7569], ["O", 0.5618, 0.9218, 0.7949], ["O", 0.9207, 0.9275, 0.8504], ["O", 0.3333, 0.5332, 0.7692], ["O", 0.5078, 0.492, 0.9618], ["O", 0.622, 0.1228, 0.8474], ["Ti", 0.9535, 0.9482, 0.7744], ["O", 0.9066, 0.7885, 0.7971], ["O", 0.547, 0.488, 0.7376], ["O", 0.8233, 0.9735, 0.7953], ["O", 0.4824, 0.4753, 0.677], ["Ga", 0.923, 0.3269, 0.8732], ["O", 0.4779, 0.1188, 0.7834], ["O", 0.1165, 0.3948, 0.8821], ["Ga", 0.7449, 0.9474, 0.7213], ["O", 0.5129, 0.0209, 0.9622], ["O", 0.2615, 0.2878, 0.7294], ["O", 0.9472, 0.8557, 0.9075], ["O", 0.4171, 0.3812, 0.9037], ["O", 0.9941, 0.0048, 0.6783], ["O", 0.8883, 0.1626, 0.8498], ["O", 0.143, 0.9928, 0.726], ["O", 0.9724, 0.4855, 0.9627], ["Ti", 0.3055, 0.0138, 0.7065], ["Ga", 0.5167, 0.3517, 0.9373], ["O", 0.8473, 0.6989, 0.6764], ["O", 0.9987, 0.6206, 0.9098], ["Ti", 0.4566, 0.3522, 0.7097], ["O", 0.1618, 0.86, 0.6774], ["Ga", 0.4436, 0.0627, 0.8714], ["O", 0.9323, 0.1255, 0.7346], ["O", 0.6571, 0.8669, 0.6801], ["O", 0.2846, 0.7902, 0.7811], ["O", 0.819, 0.3063, 0.9099], ["Ga", 0.883, 0.2418, 0.7618], ["Ti", 0.4715, 0.9572, 0.7666], ["O", 0.4955, 0.01, 0.6767], ["Ti", 0.6723, 0.2024, 0.7046], ["Ti", 0.6791, 0.1186, 0.9288], ["O", 0.3671, 0.8723, 0.851], ["Ga", 0.5334, 0.4833, 0.8169], ["O", 0.835, 0.6589, 0.9611], ["O", 0.138, 0.3156, 0.9617], ["O", 0.9977, 0.5137, 0.6766], ["O", 0.4475, 0.5119, 0.853], ["Ti", 0.2034, 0.7956, 0.8226], ["O", 0.1251, 0.1216, 0.7846], ["O", 0.3852, 0.6726, 0.8921], ["Ga", 0.717, 0.0411, 0.8237], ["O", 0.1731, 0.2048, 0.8499], ["Ti", 0.7668, 0.7951, 0.8259], ["O", 0.9638, 0.6816, 0.7296], ["Ti", 0.2258, 0.3226, 0.7705], ["O", 0.1329, 0.1759, 0.9065], ["O", 0.8683, 0.4333, 0.8499], ["O", 0.3581, 0.1782, 0.96], ["O", 0.0327, 0.6047, 0.801], ["O", 0.8253, 0.1558, 0.9622], ["Ga", 0.2655, 0.1501, 0.8197], ["O", 0.5522, 0.7899, 0.735], ["O", 0.6563, 0.3355, 0.6769], ["O", 0.2736, 0.6256, 0.8253], ["O", 0.323, 0.168, 0.6765], ["O", 0.2626, 0.953, 0.8983], ["Ti", 0.9789, 0.0832, 0.8731], ["O", 0.6705, 0.3351, 0.9613], ["Ti", 0.0688, 0.799, 0.8942], ["Ti", 0.502, 0.753, 0.9264], ["O", 0.3687, 0.333, 0.7979], ["O", 0.7644, 0.2096, 0.7955], ["O", 0.3358, 0.6764, 0.6769], ["O", 0.6496, 0.0567, 0.7335], ["O", 0.8508, 0.8571, 0.7343], ["Ti", 0.9798, 0.528, 0.7179], ["O", 0.3698, 0.689, 0.9594], ["O", 0.1925, 0.8628, 0.9598], ["O", 0.4373, 0.1966, 0.8426], ["O", 0.6761, 0.429, 0.8089], ["O", 0.6089, 0.6578, 0.7958], ["Ti", 0.2584, 0.3514, 0.8795], ["O", 0.0704, 0.3543, 0.7791], ["O", 0.6873, 0.4749, 0.9109], ["O", 0.7981, 0.1777, 0.6776], ["Ga", 0.8003, 0.784, 0.9369], ["Ti", 0.6052, 0.2291, 0.8136], ["Ti", 0.4235, 0.7278, 0.8514], ["O", 0.1352, 0.5637, 0.7388], ["Ga", 0.5951, 0.5454, 0.8847], ["O", 0.6386, 0.7049, 0.9096], ["Ti", 0.8494, 0.4806, 0.9316], ["Ga", 0.4604, 0.8271, 0.7002], ["O", 0.8649, 0.0853, 0.9084], ["Ti", 0.0103, 0.1556, 0.9389], ["Ga", 0.0895, 0.1697, 0.7054]]}, "structure_after_r2scan": {"lattice_angstrom": [[9.228, 5.328, 0.0], [-9.228, 5.328, 0.0], [0.0, 0.0, 42.894]], "sites_fractional": [["Si", 0.9984, 0.501, 0.6386], ["Si", 0.1648, 0.8347, 0.6387], ["Si", 1.0, 0.0011, 0.6395], ["Si", 0.1603, 0.3305, 0.6397], ["Si", 0.3319, 0.6658, 0.6392], ["Si", 0.3306, 0.1652, 0.6386], ["Si", 0.4941, 0.4952, 0.6392], ["Si", 0.6657, 0.8379, 0.6408], ["Si", 0.4984, 0.001, 0.6381], ["Si", 0.6621, 0.334, 0.6393], ["Si", 0.8326, 0.6699, 0.6386], ["Si", 0.8273, 0.1695, 0.6392], ["C", 0.1654, 0.6678, 0.6248], ["C", 0.3315, 0.9995, 0.6241], ["C", 0.1648, 0.1664, 0.6245], ["C", 0.3288, 0.4977, 0.6249], ["C", 0.4996, 0.8343, 0.6246], ["C", 0.4971, 0.3319, 0.6239], ["C", 0.6629, 0.6678, 0.6262], ["C", 0.8327, 0.0025, 0.6259], ["C", 0.6629, 0.1684, 0.6238], ["C", 0.8304, 0.5008, 0.625], ["C", 0.9991, 0.8354, 0.624], ["C", 0.996, 0.3334, 0.6245], ["Si", 0.1665, 0.6669, 0.5805], ["Si", 0.333, 0.9998, 0.5801], ["Si", 0.1663, 0.1665, 0.5804], ["Si", 0.3323, 0.4992, 0.5807], ["Si", 0.5002, 0.8334, 0.5805], ["Si", 0.4995, 0.3327, 0.5801], ["Si", 0.6656, 0.667, 0.581], ["Si", 0.8332, 0.0004, 0.5809], ["Si", 0.6659, 0.1672, 0.5801], ["Si", 0.8325, 0.4998, 0.5805], ["Si", 0.0002, 0.834, 0.5802], ["Si", 0.9992, 0.3331, 0.5804], ["C", 0.1667, 0.5, 0.5656], ["C", 0.3333, 0.8333, 0.5656], ["C", 0.1667, 1.0, 0.5656], ["C", 0.3333, 0.3333, 0.5656], ["C", 0.5, 0.6667, 0.5656], ["C", 0.5, 0.1667, 0.5656], ["C", 0.6667, 0.5, 0.5656], ["C", 0.8333, 0.8333, 0.5656], ["C", 0.6667, 1.0, 0.5656], ["C", 0.8333, 0.3333, 0.5656], ["C", 0.0, 0.6667, 0.5656], ["C", 0.0, 0.1667, 0.5656], ["Si", 0.1667, 0.5, 0.5215], ["Si", 0.3333, 0.8333, 0.5215], ["Si", 0.1667, 1.0, 0.5215], ["Si", 0.3333, 0.3333, 0.5215], ["Si", 0.5, 0.6667, 0.5215], ["Si", 0.5, 0.1667, 0.5215], ["Si", 0.6667, 0.5, 0.5215], ["Si", 0.8333, 0.8333, 0.5215], ["Si", 0.6667, 1.0, 0.5215], ["Si", 0.8333, 0.3333, 0.5215], ["Si", 0.0, 0.6667, 0.5215], ["Si", 0.0, 0.1667, 0.5215], ["C", 0.1667, 0.6667, 0.5068], ["C", 0.3333, 0.0, 0.5068], ["C", 0.1667, 0.1667, 0.5068], ["C", 0.3333, 0.5, 0.5068], ["C", 0.5, 0.8333, 0.5068], ["C", 0.5, 0.3333, 0.5068], ["C", 0.6667, 0.6667, 0.5068], ["C", 0.8333, 0.0, 0.5068], ["C", 0.6667, 0.1667, 0.5068], ["C", 0.8333, 0.5, 0.5068], ["C", 0.0, 0.8333, 0.5068], ["C", 0.0, 0.3333, 0.5068], ["Si", 0.1667, 0.6667, 0.4628], ["Si", 0.3333, 0.0, 0.4628], ["Si", 0.1667, 0.1667, 0.4628], ["Si", 0.3333, 0.5, 0.4628], ["Si", 0.5, 0.8333, 0.4628], ["Si", 0.5, 0.3333, 0.4628], ["Si", 0.6667, 0.6667, 0.4628], ["Si", 0.8333, 0.0, 0.4628], ["Si", 0.6667, 0.1667, 0.4628], ["Si", 0.8333, 0.5, 0.4628], ["Si", 0.0, 0.8333, 0.4628], ["Si", 0.0, 0.3333, 0.4628], ["C", 1.0, 0.5, 0.4482], ["C", 0.1667, 0.8333, 0.4482], ["C", 0.0, 0.0, 0.4482], ["C", 0.1667, 0.3333, 0.4482], ["C", 0.3333, 0.6667, 0.4482], ["C", 0.3333, 0.1667, 0.4482], ["C", 0.5, 0.5, 0.4482], ["C", 0.6667, 0.8333, 0.4482], ["C", 0.5, 1.0, 0.4482], ["C", 0.6667, 0.3333, 0.4482], ["C", 0.8333, 0.6667, 0.4482], ["C", 0.8333, 0.1667, 0.4482], ["Si", 1.0, 0.5, 0.4041], ["Si", 0.1667, 0.8333, 0.4041], ["Si", 0.0, 0.0, 0.4041], ["Si", 0.1667, 0.3333, 0.4041], ["Si", 0.3333, 0.6667, 0.4041], ["Si", 0.3333, 0.1667, 0.4041], ["Si", 0.5, 0.5, 0.4041], ["Si", 0.6667, 0.8333, 0.4041], ["Si", 0.5, 1.0, 0.4041], ["Si", 0.6667, 0.3333, 0.4041], ["Si", 0.8333, 0.6667, 0.4041], ["Si", 0.8333, 0.1667, 0.4041], ["C", 0.1667, 0.6667, 0.3894], ["C", 0.3333, 0.0, 0.3894], ["C", 0.1667, 0.1667, 0.3894], ["C", 0.3333, 0.5, 0.3894], ["C", 0.5, 0.8333, 0.3894], ["C", 0.5, 0.3333, 0.3894], ["C", 0.6667, 0.6667, 0.3894], ["C", 0.8333, 0.0, 0.3894], ["C", 0.6667, 0.1667, 0.3894], ["C", 0.8333, 0.5, 0.3894], ["C", 0.0, 0.8333, 0.3894], ["C", 0.0, 0.3333, 0.3894], ["H", 0.1667, 0.6667, 0.3644], ["H", 0.3333, 0.0, 0.3644], ["H", 0.1667, 0.1667, 0.3644], ["H", 0.3333, 0.5, 0.3644], ["H", 0.5, 0.8333, 0.3644], ["H", 0.5, 0.3333, 0.3644], ["H", 0.6667, 0.6667, 0.3644], ["H", 0.8333, 0.0, 0.3644], ["H", 0.6667, 0.1667, 0.3644], ["H", 0.8333, 0.5, 0.3644], ["H", 0.0, 0.8333, 0.3644], ["H", 0.0, 0.3333, 0.3644], ["Si", 0.9981, 0.4968, 0.9993], ["Si", 0.173, 0.8366, 0.998], ["Si", 0.0004, 0.9978, 0.0014], ["Si", 0.1653, 0.3316, 0.9997], ["Si", 0.3405, 0.6684, 0.9974], ["Si", 0.3391, 0.1665, 0.999], ["Si", 0.5019, 0.4988, 0.0], ["Si", 0.6704, 0.8305, 0.0002], ["Si", 0.5047, 0.002, 0.0005], ["Si", 0.6697, 0.3334, 0.0006], ["Si", 0.835, 0.6632, 0.0], ["Si", 0.8326, 0.1633, 0.0008], ["C", 0.1699, 0.6662, 0.0119], ["C", 0.3371, 0.0007, 0.0145], ["C", 0.1704, 0.1659, 0.0136], ["C", 0.3337, 0.4993, 0.0134], ["C", 0.5042, 0.8341, 0.0139], ["C", 0.5019, 0.3322, 0.0146], ["C", 0.6688, 0.665, 0.0149], ["C", 0.8345, 0.9982, 0.0153], ["C", 0.6694, 0.1673, 0.0151], ["C", 0.8348, 0.4992, 0.0152], ["C", 0.003, 0.8318, 0.0138], ["C", 0.9998, 0.3315, 0.0145], ["Si", 0.1674, 0.6665, 0.0574], ["Si", 0.3339, 0.0002, 0.0584], ["Si", 0.1678, 0.1666, 0.0583], ["Si", 0.333, 0.5, 0.058], ["Si", 0.5005, 0.8332, 0.0583], ["Si", 0.5001, 0.3328, 0.0586], ["Si", 0.667, 0.6663, 0.0587], ["Si", 0.8331, 0.9994, 0.059], ["Si", 0.6672, 0.1669, 0.0589], ["Si", 0.8333, 0.4999, 0.0588], ["Si", 0.0006, 0.8328, 0.0583], ["Si", 0.9998, 0.3331, 0.0585], ["C", 0.1667, 0.5, 0.0732], ["C", 0.3333, 0.8333, 0.0732], ["C", 0.1667, 1.0, 0.0732], ["C", 0.3333, 0.3333, 0.0732], ["C", 0.5, 0.6667, 0.0732], ["C", 0.5, 0.1667, 0.0732], ["C", 0.6667, 0.5, 0.0732], ["C", 0.8333, 0.8333, 0.0732], ["C", 0.6667, 1.0, 0.0732], ["C", 0.8333, 0.3333, 0.0732], ["C", 0.0, 0.6667, 0.0732], ["C", 0.0, 0.1667, 0.0732], ["Si", 0.1667, 0.5, 0.1174], ["Si", 0.3333, 0.8333, 0.1174], ["Si", 0.1667, 1.0, 0.1174], ["Si", 0.3333, 0.3333, 0.1174], ["Si", 0.5, 0.6667, 0.1174], ["Si", 0.5, 0.1667, 0.1174], ["Si", 0.6667, 0.5, 0.1174], ["Si", 0.8333, 0.8333, 0.1174], ["Si", 0.6667, 1.0, 0.1174], ["Si", 0.8333, 0.3333, 0.1174], ["Si", 0.0, 0.6667, 0.1174], ["Si", 0.0, 0.1667, 0.1174], ["C", 0.1667, 0.6667, 0.1321], ["C", 0.3333, 0.0, 0.1321], ["C", 0.1667, 0.1667, 0.1321], ["C", 0.3333, 0.5, 0.1321], ["C", 0.5, 0.8333, 0.1321], ["C", 0.5, 0.3333, 0.1321], ["C", 0.6667, 0.6667, 0.1321], ["C", 0.8333, 0.0, 0.1321], ["C", 0.6667, 0.1667, 0.1321], ["C", 0.8333, 0.5, 0.1321], ["C", 0.0, 0.8333, 0.1321], ["C", 0.0, 0.3333, 0.1321], ["Si", 0.1667, 0.6667, 0.1761], ["Si", 0.3333, 0.0, 0.1761], ["Si", 0.1667, 0.1667, 0.1761], ["Si", 0.3333, 0.5, 0.1761], ["Si", 0.5, 0.8333, 0.1761], ["Si", 0.5, 0.3333, 0.1761], ["Si", 0.6667, 0.6667, 0.1761], ["Si", 0.8333, 0.0, 0.1761], ["Si", 0.6667, 0.1667, 0.1761], ["Si", 0.8333, 0.5, 0.1761], ["Si", 0.0, 0.8333, 0.1761], ["Si", 0.0, 0.3333, 0.1761], ["C", 1.0, 0.5, 0.1906], ["C", 0.1667, 0.8333, 0.1906], ["C", 0.0, 0.0, 0.1906], ["C", 0.1667, 0.3333, 0.1906], ["C", 0.3333, 0.6667, 0.1906], ["C", 0.3333, 0.1667, 0.1906], ["C", 0.5, 0.5, 0.1906], ["C", 0.6667, 0.8333, 0.1906], ["C", 0.5, 1.0, 0.1906], ["C", 0.6667, 0.3333, 0.1906], ["C", 0.8333, 0.6667, 0.1906], ["C", 0.8333, 0.1667, 0.1906], ["Si", 1.0, 0.5, 0.2348], ["Si", 0.1667, 0.8333, 0.2348], ["Si", 0.0, 0.0, 0.2348], ["Si", 0.1667, 0.3333, 0.2348], ["Si", 0.3333, 0.6667, 0.2348], ["Si", 0.3333, 0.1667, 0.2348], ["Si", 0.5, 0.5, 0.2348], ["Si", 0.6667, 0.8333, 0.2348], ["Si", 0.5, 1.0, 0.2348], ["Si", 0.6667, 0.3333, 0.2348], ["Si", 0.8333, 0.6667, 0.2348], ["Si", 0.8333, 0.1667, 0.2348], ["C", 0.1667, 0.6667, 0.2495], ["C", 0.3333, 0.0, 0.2495], ["C", 0.1667, 0.1667, 0.2495], ["C", 0.3333, 0.5, 0.2495], ["C", 0.5, 0.8333, 0.2495], ["C", 0.5, 0.3333, 0.2495], ["C", 0.6667, 0.6667, 0.2495], ["C", 0.8333, 0.0, 0.2495], ["C", 0.6667, 0.1667, 0.2495], ["C", 0.8333, 0.5, 0.2495], ["C", 0.0, 0.8333, 0.2495], ["C", 0.0, 0.3333, 0.2495], ["H", 0.1667, 0.6667, 0.2744], ["H", 0.3333, 0.0, 0.2744], ["H", 0.1667, 0.1667, 0.2744], ["H", 0.3333, 0.5, 0.2744], ["H", 0.5, 0.8333, 0.2744], ["H", 0.5, 0.3333, 0.2744], ["H", 0.6667, 0.6667, 0.2744], ["H", 0.8333, 0.0, 0.2744], ["H", 0.6667, 0.1667, 0.2744], ["H", 0.8333, 0.5, 0.2744], ["H", 0.0, 0.8333, 0.2744], ["H", 0.0, 0.3333, 0.2744], ["Ti", 0.2036, 0.5541, 0.7793], ["Ti", 0.8991, 0.5249, 0.8285], ["O", 0.8396, 0.3231, 0.7325], ["O", 0.5021, 0.1054, 0.9093], ["O", 0.6784, 0.8216, 0.9615], ["O", 0.0567, 0.6864, 0.8503], ["O", 0.7599, 0.6006, 0.8485], ["O", 0.1407, 0.3146, 0.6772], ["O", 0.9853, 0.9962, 0.9626], ["O", 0.4907, 0.1687, 0.7217], ["O", 0.2304, 0.9286, 0.8185], ["Ga", 0.333, 0.999, 0.9359], ["O", 0.6622, 0.8108, 0.8441], ["Ti", 0.9826, 0.8048, 0.7055], ["O", 0.5925, 0.9197, 0.9135], ["O", 0.3667, 0.8724, 0.7257], ["Ga", 0.5474, 0.6124, 0.7566], ["O", 0.5805, 0.8878, 0.7948], ["O", 0.9688, 0.8858, 0.8513], ["O", 0.3535, 0.5074, 0.7698], ["O", 0.5037, 0.4945, 0.9624], ["O", 0.6455, 0.0917, 0.8468], ["Ti", 0.9802, 0.9206, 0.7725], ["O", 0.9382, 0.7638, 0.7948], ["O", 0.5596, 0.466, 0.7362], ["O", 0.8508, 0.9413, 0.7959], ["O", 0.4848, 0.4685, 0.6769], ["Ga", 0.9142, 0.2638, 0.8767], ["O", 0.4964, 0.0833, 0.7832], ["O", 0.1167, 0.3666, 0.8824], ["Ga", 0.7566, 0.9281, 0.7207], ["O", 0.5123, 0.0165, 0.962], ["O", 0.2705, 0.264, 0.7283], ["O", 0.9463, 0.8766, 0.9069], ["O", 0.4145, 0.3776, 0.9054], ["O", 0.0043, 0.9982, 0.6788], ["O", 0.9042, 0.1121, 0.8491], ["O", 0.151, 0.9613, 0.729], ["O", 0.9706, 0.4802, 0.9618], ["Ti", 0.3137, 0.9961, 0.7075], ["Ga", 0.5108, 0.3516, 0.9397], ["O", 0.8493, 0.6908, 0.6763], ["O", 0.964, 0.6231, 0.908], ["Ti", 0.4775, 0.3388, 0.7061], ["O", 0.1645, 0.849, 0.6775], ["Ga", 0.4649, 0.0336, 0.8685], ["O", 0.9407, 0.1093, 0.7327], ["O", 0.6607, 0.8563, 0.68], ["O", 0.2992, 0.761, 0.7813], ["O", 0.8066, 0.2862, 0.9106], ["Ga", 0.9013, 0.2239, 0.7607], ["Ti", 0.4844, 0.9199, 0.7667], ["O", 0.4993, 0.0016, 0.677], ["Ti", 0.6731, 0.1822, 0.7052], ["Ti", 0.6697, 0.0986, 0.9303], ["O", 0.3876, 0.8439, 0.8523], ["Ga", 0.5559, 0.4569, 0.8159], ["O", 0.8352, 0.6556, 0.9616], ["O", 0.1402, 0.3128, 0.9616], ["O", 0.9984, 0.5023, 0.6766], ["O", 0.4717, 0.4954, 0.8513], ["Ti", 0.2245, 0.7646, 0.8238], ["O", 0.1472, 0.096, 0.7849], ["O", 0.4018, 0.6479, 0.8914], ["Ga", 0.7392, 0.0063, 0.8223], ["O", 0.19, 0.1717, 0.8517], ["Ti", 0.7996, 0.7653, 0.8244], ["O", 0.9707, 0.6593, 0.7289], ["Ti", 0.2466, 0.2957, 0.7697], ["O", 0.1427, 0.1586, 0.9078], ["O", 0.8806, 0.3827, 0.8503], ["O", 0.3592, 0.1711, 0.9594], ["O", 0.0459, 0.5565, 0.8003], ["O", 0.822, 0.1457, 0.9622], ["Ga", 0.2821, 0.122, 0.8202], ["O", 0.5615, 0.7698, 0.7355], ["O", 0.6486, 0.3255, 0.6783], ["O", 0.2971, 0.6028, 0.8255], ["O", 0.3286, 0.1566, 0.6772], ["O", 0.2304, 0.9195, 0.8968], ["Ti", 0.9971, 0.0424, 0.8747], ["O", 0.6681, 0.3339, 0.9619], ["Ti", 0.0452, 0.7914, 0.8864], ["Ti", 0.5072, 0.73, 0.9274], ["O", 0.3884, 0.3057, 0.7983], ["O", 0.7841, 0.1774, 0.7949], ["O", 0.3383, 0.6683, 0.6768], ["O", 0.6575, 0.0348, 0.7322], ["O", 0.861, 0.8378, 0.734], ["Ti", 0.9895, 0.5071, 0.7181], ["O", 0.3723, 0.6836, 0.9595], ["O", 0.1912, 0.8588, 0.9605], ["O", 0.4596, 0.1685, 0.8412], ["O", 0.6949, 0.3964, 0.809], ["O", 0.6393, 0.631, 0.7943], ["Ti", 0.2597, 0.327, 0.8798], ["O", 0.0904, 0.327, 0.7776], ["O", 0.6725, 0.444, 0.9111], ["O", 0.801, 0.1722, 0.6772], ["Ga", 0.8099, 0.7848, 0.9377], ["Ti", 0.6253, 0.1969, 0.8129], ["Ti", 0.4496, 0.6984, 0.8508], ["O", 0.1481, 0.5403, 0.7382], ["Ga", 0.6042, 0.5308, 0.8844], ["O", 0.6498, 0.6878, 0.9105], ["Ti", 0.8431, 0.465, 0.9308], ["Ga", 0.4717, 0.8131, 0.6998], ["O", 0.8845, 0.1, 0.9062], ["Ti", 0.0179, 0.1537, 0.9388], ["Ga", 0.0989, 0.1679, 0.7037]]}, "definitions": "The barrier for holes is the channel's valence edge less the insulator's, and that for electrons is the insulator's conduction edge less the channel's. By our own rule, the glass's valence edge passes over one filled level for every 20 anions, which in oxides usually puts it 0.2 to 0.7 eV under the highest, and with nitrogen can put it further. Its conduction edge passes over up to as many empty levels that are spread over fewer than ten atoms.", "run_times": ["r²SCAN and HSE06 on the channel's crystal (8 atoms): 8 s on 16 vCPUs (Intel Xeon).", "melt, quench and vibrations of the glass with PET-MAD, 6 runs (112 atoms): 2,426 to 2,593 s each on 4 vCPUs (AMD EPYC).", "r²SCAN relaxation of the glass in the DFT code, 6 runs (112 atoms): 169 to 519 s each on 16 vCPUs (AMD EPYC).", "levels of the glass in the DFT code, once with HSE06 and twice with dielectric-dependent PBE0, 6 runs (112 atoms): 354 to 638 s each on 16 vCPUs (AMD EPYC).", "melt and quench of the insulator on the channel with PET-MAD, 10 runs (278 atoms): 991 to 1,732 s each on 16 vCPUs (AMD EPYC, Intel Xeon).", "r²SCAN relaxation of the stack in the DFT code, 10 runs (374 atoms): 245 to 573 s each on 16 vCPUs (Intel Xeon)."]}